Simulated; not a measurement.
{"fragment": "SiH3SiH2", "formula": "Si2H5", "covered_by": "F*, 18 in the cell, or 14.5 a nm²", "face": "tetragonal MoSi₂(112)", "about": "Part of a network of reactions for the thermal atomic layer deposition of MoSi2 on itself. The slab was cut from the crystal at rev-vdW-DF2's lattice (a = 3.215, c = 7.867 Å), and is 8.3 Å thick, with its lowest 57% of atoms held and Si outermost. In rev-vdW-DF2 it had the lowest surface energy of 19 endings of 9 low-index faces that aren't polar, each in its smallest cell, at chemical potentials midway between those of the film's equilibria with its two neighbouring solids. In rev-vdW-DF2's tests of this slab with Cl, CO and an adatom, a finer k-mesh than the energies' moved an energy of adsorption by up to 0.02 eV (1.8%), a wider cell (where the site was the same) by 0.03 eV (2.3%), and more held layers by 0.09 eV (7.4%), where the percentages are of those energies' mean size. Its outer atoms shift off their symmetric places, in patterns that lie within 0.02 eV a cell of one another. The film is taken to be this form of the crystal, though it may grow in another, or be amorphous.", "method": "Plane-wave PAW DFT in our DFT code. rev-vdW-DF2 made the structures and vibrations, from starts that learned potentials proposed, and r²SCAN+rVV10, optB88-vdW and RPBE are single points on those structures. optB88-vdW is close kin to rev-vdW-DF2, so their agreement shows little. RPBE has no dispersion, so it binds large fragments too weakly, to the slab and to each other. A star marks what is adsorbed. Energies are electronic, with no zero-point energy unless they say so. PET-MAD ran with D3 dispersion. The slab is Mo24Si60, with its lowest 48 atoms held, in a cell of 1.24 nm² by 27.5 Å, with a dipole correction. Its k-mesh is 2×2 shifted for structures and 3×3 for energies, which are extrapolated from a Gaussian smearing of 0.2 eV. Each energy had a search for lower electronic states. rev-vdW-DF2's also tested for a magnet, and the other methods have spin only where it found one. In a bond or a structure the slab's atoms are marked (s) and the layer's (l), and z is from the slab's highest atom under the layer alone. Atoms count as bonded within 1.22 times the sum of their covalent radii plus 0.1 Å, and hollows of different stacking aren't told apart. Wavenumbers are with the slab held still, so by the reduced mass the stretch of a bond to one of its atoms is too low, by up to about half where that atom is much the lighter. The layer is held still too, so the stretch of a heavy atom's bond to one of its light atoms can be several times too low. The layer's copies are spectators, and whatever the equation names is added to them. Every structure has that same count, which stay whole on the slab but are arranged anew, and its energy is taken against the layer alone, as its own search arranged it, which needn't be the lowest way. What is added can squeeze the spectators into the rest of a small cell, which can cost more than on a wide face at this coverage. Only a metal atom that is added, bare or in a complex, may bond to spectators, and not if one of its ligands is their like. Any other bond to one counts as another species, and so as another step. Whether such a layer would form, or last at a process's temperature, isn't tested here.", "the_layer_alone_in_rev-vdW-DF2": {"copies_by_their_bonds": {"F to 1 Si": 13, "F to 1 Mo and 1 Si": 3, "F to 2 Si": 2}, "it_rebuilds_the_face": "It moves atoms of the slab by up to about 1.5 Å."}, "known_errors": ["Against 9 binding energies of H, O and small molecules on Ru, Rh and Ir, derived from measurements, the mean absolute error was 0.33 eV (29% of the mean size) in rev-vdW-DF2, 0.49 (43%) in r²SCAN+rVV10, 0.33 (29%) in optB88-vdW and 0.29 (25%) in RPBE. In rev-vdW-DF2, all of them were too strong. RPBE's error is mostly that of NH₃ and two alkanes, which it binds too weakly or not at all. In rev-vdW-DF2, 7 differences between them of over 0.2 eV (0.61 on average) were 25% off, and 100% had the right sign. So rev-vdW-DF2 missed our pass mark (0.2 eV and 25%, with differences under 50% off and 85% right in sign). Trends between faces are barely tested. No measured case had a halogen, a precursor or a large ligand, or was on Mo or a compound.", "That check is of clean faces. Among spectators only two values were checked, water's binding among O on Ru and CO's barrier to burning among O on Rh (with 0.44 of a layer, against the measured 0.5), and the mean absolute error was 0.18 eV (20% of the mean size) in rev-vdW-DF2, 0.33 (37%) in r²SCAN+rVV10, 0.18 (21%) in optB88-vdW and 0.27 (30%) in RPBE. These are too few for a pass.", "A lower arrangement may exist. A fragment that is no step's reactant has seldom had such a start.", "Of 161 random states and tops on covered faces, a search twice as long from another seed found one lower by over 0.1 eV for 29 (18%), by 1.12 eV at most, and only a higher one for 25. It found one for 1 of the 2 that had none.", "In 14 random cases with no spin in the narrower cells, VASP's r²SCAN+rVV10 gave the saddles' heights over their two ends within 0.008 eV of this program's on average (1.0% of their mean size), and 0.04 eV at worst."], "search": "The learned potential PET-MAD relaxed 124 starts, and then 96 changes to the lowest. Some were set aside, as one of the slab's atoms left its site (26 starts); it bonded to a spectator (17 starts); a spectator rose out of contact with the slab (6 starts). Another learned potential relaxed the lowest again. DFT relaxed 4 of the proposed structures.", "reaction": "2 SiH4(g) → SiH3SiH2* + 1.5 H2(g)", "its_energy_eV": {"covered": {"rev-vdW-DF2": 0.16, "r²SCAN+rVV10": 0.17, "optB88-vdW": 0.03, "RPBE": 1.11, "range": "1.08 eV, 294% of their mean size (0.14 eV without RPBE)", "signs": "too near zero to tell"}, "clean": {"rev-vdW-DF2": -0.91, "r²SCAN+rVV10": -0.96, "optB88-vdW": -0.94, "RPBE": -0.37}}, "rise_from_the_clean_face_eV": {"rev-vdW-DF2": 1.08, "r²SCAN+rVV10": 1.13, "optB88-vdW": 0.97, "RPBE": 1.48, "range": "0.51 eV, 44% of their mean size (0.16 eV without RPBE)", "signs": "agree"}, "in_rev-vdW-DF2": {"bonded": "Si to 1 Si", "bonded_on_the_clean_face": "Si to 1 Si", "bonds_to_the_slab_Å": {"Si1–Si(s)": [2.43]}, "own_bonds_Å": {"Si1–H2": 1.49, "Si1–H3": 1.49, "Si1–Si4": 2.35, "Si4–H5": 1.5, "Si4–H6": 1.49, "Si4–H7": 1.49}, "bader_charge_e": 0.38, "bader_charges_e": {"Si1": 1.36, "H2": -0.6, "H3": -0.61, "Si4": 2.11, "H5": -0.64, "H6": -0.63, "H7": -0.62}, "work_function_eV": {"the_layer_alone": 6.87, "with_it": 6.47}, "wavenumbers_cm-1": "56 83 127 141 193 229 386 420 488 510 672 699 828 892 917 918 2140 2157 2173 2192 2208", "to_the_nearest_spectators_Å": ["H7–F(l) 2.77", "Si4–F(l) 2.95", "Si1–F(l) 3.00"], "structure_Å": "Si1 0.00 0.00 1.94; H2 1.21 -0.75 2.37; H3 -1.17 -0.91 2.03; Si4 -0.38 1.80 3.40; H5 -0.42 1.10 4.72; H6 0.73 2.80 3.41; H7 -1.69 2.44 3.14; Si(s) 0.28 0.30 -0.46; F(l) -3.00 3.60 0.99; F(l) -0.34 3.31 0.86; F(l) 0.29 -2.71 0.68"}, "doubts": ["Some of these results are doubtful; see the notes after them."], "notes_on_the_results": {"doubts": ["SiH3SiH2*, with the layer, moves an atom of the slab by about 1.36 Å, so it doesn't simply lie on the face as that was cut.", "In rev-vdW-DF2 1 of 4 starts of SiH3SiH2* didn't stay as they were. The lowest of those moved an atom of the surface by 2.1 Å, 0.04 eV below the given state, which may be short-lived."]}, "run_times": ["a search for a fragment's layers with the learned potential PET-MAD (113 atoms): 2,383 s on 16 vCPUs (AMD EPYC).", "anneals by molecular dynamics, and relaxations with a learned potential, and not DFT (102 atoms): 85 s on one shared H100.", "relaxations with a learned potential, and not DFT, 2 runs (102 to 109 atoms): 2 to 3 s each on one shared H100.", "rev-vdW-DF2 relaxation of a slab in our DFT code, 9 runs (102 to 109 atoms): 80 to 166 s each on 16 vCPUs (AMD EPYC, Intel Xeon).", "rev-vdW-DF2 single point on a slab in our DFT code, with a search for lower electronic states, 4 runs (102 to 109 atoms): 32 to 360 s each on 16 vCPUs (AMD EPYC, Intel Xeon).", "a search for a fragment's poses with the learned potential PET-MAD (91 atoms): 142 s on 16 vCPUs (AMD EPYC).", "a search for a fragment's poses among spectators with the learned potential PET-MAD (109 atoms): 1,165 s on 16 vCPUs (AMD EPYC).", "r²SCAN+rVV10 single point on a slab in our DFT code, with a search for lower electronic states, 2 runs (102 to 109 atoms): 137 to 314 s each on 16 vCPUs (AMD EPYC, Intel Xeon).", "optB88-vdW single point on a slab in our DFT code, with a search for lower electronic states, 2 runs (102 to 109 atoms): 64 to 116 s each on 16 vCPUs (Intel Xeon).", "RPBE single point on a slab in our DFT code, with a search for lower electronic states, 2 runs (102 to 109 atoms): 32 to 38 s each on 16 vCPUs (AMD EPYC, Intel Xeon).", "rev-vdW-DF2 force constants of an adsorbate by finite differences in our DFT code, 2 runs (109 atoms): 318 to 337 s each on 16 vCPUs (AMD EPYC, Intel Xeon)."]}